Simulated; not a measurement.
{"conductor": "Ir (fcc)", "boundary": "Σ11 (113)[1-10] symmetric tilt boundary", "disorientation_deg": 50.5, "guest": "Ru", "series": ["The resistance that guests add to the Σ11 (113)[1-10] symmetric tilt boundary of Ir (fcc)", "The resistance that Ru adds to conductors' grain boundaries"], "method": "Landauer transmission at zero bias between two semi-infinite perfect crystals, from plane-wave PAW DFT in our DFT code, in r²SCAN, PBEsol, LAK (the meta-GGA of Lebeda, Aschebrock and Kümmel) and PBEsol+SOC (with spin–orbit coupling), all on one structure. The junction's potential comes from a slab of 43 atoms, with about 15 Å or more of each crystal, k-points that span 38 Å or more, a Gaussian smearing of 0.1 eV and no search for lower electronic states. Each crystal's potential comes from a bulk run of its own. The plane waves fade out smoothly around 570 eV in r²SCAN, 360 eV in PBEsol, 570 eV in LAK and 360 eV in PBEsol+SOC. The conductance per area, G, is averaged over the electrons' energies at 300 K, with the atoms at rest, and is summed over 1,454 inequivalent k-points in r²SCAN, which the program refined. With G₁ and G₂ the perfect crystals' ballistic conductances, the specific resistance is 1/G − (1/G₁ + 1/G₂)/2, a formula that takes the arriving electrons' directions to be randomised. 1 fΩ m² is 10⁻¹⁵ Ω m². Those sizes and methods are of the cell with 8.16 guests per nm². The clean boundary has the same cutoffs, in its own repeat.", "structure_found_by": "The clean boundary is flat, ordered and at 0 K. 2,755 trials on interatomic potentials, ranked by the learned potential PET-MAD, proposed its forms. r²SCAN relaxed the best in a periodic bicrystal, whose boundaries are about 13 Å apart, and this is the lowest that ended soundly, or the simplest that ties with it. It was then set between two perfect crystals at r²SCAN's lattice, which were held at the offset of that bicrystal's grains, and r²SCAN relaxed the 20 Å between them again, in a slab with about 7 Å or more of each. At 1.17 guests per nm², a learned potential proposed the guest's sites, r²SCAN relaxed 4 of them, and the lowest sound one was taken. Each denser cell starts from that site in a smaller repeat, with no new search, so it needn't be the lowest form at its coverage, and whether it would form wasn't calculated. Every cell was relaxed as a bicrystal with guests at one of its two boundaries, whose grains could part and slide, and then between perfect crystals as the clean one was. The guests are an ordered array, and not a random one. The dilute guest had no moment over 0.1 μB, so no cell has spin.", "tests": "On 15 ordered grain boundaries in 11 conductors, 25 Å of each crystal in the slab changed the resistance by at most 0.5%. Relaxing a region about 10 Å thicker around each of those boundaries changed its resistance by at most 2%. As a second code, SIESTA with TBtrans repeated 200 of our smaller ordered boundaries in PBEsol, on the same structures and by the same formula. Of those, 95 had a guest, and 183 were drawn at random. It gave no result on 2 more. Our DFT code's whole resistance differed from SIESTA's by a median 1.3%, and by at most 20%. In seven null tests, in which the guest was the host's own atom in a shaken supercell, the resistance came within 1.5% of the clean boundary's, and our margin for a real change is twice that. Without the refined run, what the guests add in the main method moved by a median 0.2% of the clean boundary's resistance, and by at most 3%, in 51 cells of 19 cases. A null test at copper's coherent twin was then 3.6% off, so without that run the margin is 7% at a boundary that reflects under a tenth.", "lab_check": "We found no usable measurement of what a known amount of an impurity adds to a boundary's resistance. On elemental metals' clean boundaries this method missed its lab check, as in earlier studies, since real polycrystals resisted up to several times as much.", "the_dilute_site": {"about": "In r²SCAN, PBEsol and RPBE, on r²SCAN's structures, scaled to each method's lattice, at a fixed length and at 0 K. A negative energy favours the boundary over the guest's lowest site in the bulk. In 20 tests, twice the area moved such an energy by about 0.04 eV on average (3 to 6% of the mean size), and by 0.2 eV at most. The lab check above isn't of these energies.", "sort": "in place of Ir", "distance_from_the_boundary's_plane_A": 3.55, "segregation_energy_eV": {"r²SCAN": -0.01, "PBEsol": -0.01, "RPBE": -0.01}}, "by_coverage": [{"guests_per_nm2": 1.17, "guests'_spacing_along_their_rows_and_between_those_A": [9.0, 9.5], "doubts": ["Some of these results are doubtful; see the notes after them."], "results": {"r²SCAN": {"specific_resistance_fOhm_m2": 0.291, "conductance_per_fOhm_m2": 1.278, "perfect_crystal's_ballistic_conductance_per_fOhm_m2": 2.04, "percent_of_channels_reflected": 37.2, "program's_estimate_of_the_k_sum's_error_in_the_conductance_percent": 0.8}, "PBEsol": {"specific_resistance_fOhm_m2": 0.286, "conductance_per_fOhm_m2": 1.293, "perfect_crystal's_ballistic_conductance_per_fOhm_m2": 2.05, "percent_of_channels_reflected": 37.0, "program's_estimate_of_the_k_sum's_error_in_the_conductance_percent": 0.8}, "LAK": {"specific_resistance_fOhm_m2": 0.305, "conductance_per_fOhm_m2": 1.244, "perfect_crystal's_ballistic_conductance_per_fOhm_m2": 2.0, "percent_of_channels_reflected": 37.9, "program's_estimate_of_the_k_sum's_error_in_the_conductance_percent": 0.8}, "PBEsol+SOC": {"specific_resistance_fOhm_m2": 0.339, "conductance_per_fOhm_m2": 1.17, "perfect_crystal's_ballistic_conductance_per_fOhm_m2": 1.94, "percent_of_channels_reflected": 39.6, "program's_estimate_of_the_k_sum's_error_in_the_conductance_percent": 0.9}}, "clean_boundary's_specific_resistance_fOhm_m2": {"r²SCAN": 0.284, "PBEsol": 0.279, "LAK": 0.298, "PBEsol+SOC": 0.328}, "added_resistance_fOhm_m2": {"r²SCAN": 0.007, "PBEsol": 0.007, "LAK": 0.006, "PBEsol+SOC": 0.01}, "added_as_percent_of_the_clean": {"r²SCAN": 2, "PBEsol": 3, "LAK": 2, "PBEsol+SOC": 3}, "agreement": "The change is within our margin of 3% in some of the methods.", "in_r²SCAN": {"guest's_neighbours_within_1.25_times_its_shortest_bonds_A": {"Ir": [2.66, 2.66, 2.69, 2.7, 2.7, 2.71, 2.71, 2.71, 2.71, 2.72, 2.73, 2.73]}, "widening_over_the_clean_boundary_A": -0.01, "grains'_slide_from_the_start_A": 0.0, "largest_change_in_a_distance_under_3.5_A_from_the_start_A": 0.0, "guest's_Bader_charge_e": 0.38}, "notes_on_the_results": {"doubts": ["In r²SCAN and PBEsol and LAK and PBEsol+SOC this cell or the clean one lacks the second, refined self-consistent run, so their difference is less sure."]}}, {"guests_per_nm2": 2.72, "guests'_spacing_along_their_rows_and_between_those_A": [6.1, 6.0], "doubts": ["Some of these results are doubtful; see the notes after them."], "results": {"r²SCAN": {"specific_resistance_fOhm_m2": 0.299, "conductance_per_fOhm_m2": 1.266, "perfect_crystal's_ballistic_conductance_per_fOhm_m2": 2.04, "percent_of_channels_reflected": 37.9, "program's_estimate_of_the_k_sum's_error_in_the_conductance_percent": 0.8}, "PBEsol": {"specific_resistance_fOhm_m2": 0.294, "conductance_per_fOhm_m2": 1.279, "perfect_crystal's_ballistic_conductance_per_fOhm_m2": 2.05, "percent_of_channels_reflected": 37.6, "program's_estimate_of_the_k_sum's_error_in_the_conductance_percent": 0.8}, "LAK": {"specific_resistance_fOhm_m2": 0.312, "conductance_per_fOhm_m2": 1.233, "perfect_crystal's_ballistic_conductance_per_fOhm_m2": 2.01, "percent_of_channels_reflected": 38.5, "program's_estimate_of_the_k_sum's_error_in_the_conductance_percent": 0.8}, "PBEsol+SOC": {"specific_resistance_fOhm_m2": 0.348, "conductance_per_fOhm_m2": 1.157, "perfect_crystal's_ballistic_conductance_per_fOhm_m2": 1.94, "percent_of_channels_reflected": 40.3, "program's_estimate_of_the_k_sum's_error_in_the_conductance_percent": 0.9}}, "clean_boundary's_specific_resistance_fOhm_m2": {"r²SCAN": 0.284, "PBEsol": 0.279, "LAK": 0.298, "PBEsol+SOC": 0.328}, "added_resistance_fOhm_m2": {"r²SCAN": 0.015, "PBEsol": 0.016, "LAK": 0.014, "PBEsol+SOC": 0.02}, "added_as_percent_of_the_clean": {"r²SCAN": 5, "PBEsol": 6, "LAK": 5, "PBEsol+SOC": 6}, "agreement": "All 4 methods with a value have it raise the resistance, by 5% to 6%.", "in_r²SCAN": {"guest's_neighbours_within_1.25_times_its_shortest_bonds_A": {"Ir": [2.66, 2.66, 2.7, 2.7, 2.7, 2.7, 2.7, 2.71, 2.71, 2.72, 2.73, 2.73]}, "widening_over_the_clean_boundary_A": -0.01, "grains'_slide_from_the_start_A": 0.0, "largest_change_in_a_distance_under_3.5_A_from_the_start_A": 0.04, "guest's_Bader_charge_e": 0.38}, "notes_on_the_results": {"doubts": ["In r²SCAN and PBEsol and LAK and PBEsol+SOC this cell or the clean one lacks the second, refined self-consistent run, so their difference is less sure."]}}, {"guests_per_nm2": 8.16, "guests'_spacing_along_their_rows_and_between_those_A": [2.7, 4.5], "doubts": ["Some of these results are doubtful; see the notes after them."], "results": {"r²SCAN": {"specific_resistance_fOhm_m2": 0.332, "conductance_per_fOhm_m2": 1.215, "perfect_crystal's_ballistic_conductance_per_fOhm_m2": 2.04, "percent_of_channels_reflected": 40.3, "program's_estimate_of_the_k_sum's_error_in_the_conductance_percent": 0.7}, "PBEsol": {"specific_resistance_fOhm_m2": 0.327, "conductance_per_fOhm_m2": 1.227, "perfect_crystal's_ballistic_conductance_per_fOhm_m2": 2.05, "percent_of_channels_reflected": 40.1, "program's_estimate_of_the_k_sum's_error_in_the_conductance_percent": 0.7}, "LAK": {"specific_resistance_fOhm_m2": 0.344, "conductance_per_fOhm_m2": 1.187, "perfect_crystal's_ballistic_conductance_per_fOhm_m2": 2.01, "percent_of_channels_reflected": 40.9, "program's_estimate_of_the_k_sum's_error_in_the_conductance_percent": 0.6}, "PBEsol+SOC": {"specific_resistance_fOhm_m2": 0.383, "conductance_per_fOhm_m2": 1.113, "perfect_crystal's_ballistic_conductance_per_fOhm_m2": 1.94, "percent_of_channels_reflected": 42.6, "program's_estimate_of_the_k_sum's_error_in_the_conductance_percent": 0.8}}, "clean_boundary's_specific_resistance_fOhm_m2": {"r²SCAN": 0.284, "PBEsol": 0.279, "LAK": 0.298, "PBEsol+SOC": 0.328}, "added_resistance_fOhm_m2": {"r²SCAN": 0.048, "PBEsol": 0.048, "LAK": 0.046, "PBEsol+SOC": 0.055}, "added_as_percent_of_the_clean": {"r²SCAN": 17, "PBEsol": 17, "LAK": 15, "PBEsol+SOC": 17}, "agreement": "All 4 methods with a value have it raise the resistance, by 15% to 17%.", "in_r²SCAN": {"guest's_neighbours_within_1.25_times_its_shortest_bonds_A": {"Ir": [2.65, 2.65, 2.69, 2.69, 2.7, 2.7, 2.7, 2.73, 2.73, 2.73], "Ru": [2.72, 2.72]}, "widening_over_the_clean_boundary_A": -0.03, "grains'_slide_from_the_start_A": 0.0, "largest_change_in_a_distance_under_3.5_A_from_the_start_A": 0.04, "guest's_Bader_charge_e": 0.32}, "notes_on_the_results": {"doubts": ["In r²SCAN and PBEsol and LAK and PBEsol+SOC this cell or the clean one lacks the second, refined self-consistent run, so their difference is less sure."]}}], "the_boundary": {"about": "In r²SCAN, for the clean boundary in the periodic bicrystal. A bond joins atoms within 3.28 Å. An atom is disturbed if its neighbours lie, as a root mean square, over a tenth of the shortest bond from their places in either grain.", "lattice_constants_A": [3.845, 3.845, 3.845], "energy_J_m2": 0.605, "excess_volume_A3_per_A2": 0.13, "repeat's_area_A2": 12.3, "the_boundary's_plane_is": "a mirror", "disturbed_atoms_per_nm2": 24.5, "net_bonds_missing_per_nm2": 8.2, "shortest_distances_A": {"bicrystal": {"Ir–Ir": 2.58}, "bulk": {"Ir–Ir": 2.72}}}, "structure_at_8.16_guests_per_nm2": {"guest's_place_among_the_atoms_between_counted_from_0": 5, "repeat_in_the_plane_A": [[2.7188, 0.0, 0.0], [1.3594, 4.5086, 0.0]], "lower_crystal": {"fills_the_heights_below_A": 2.971, "vectors_A": [[-2.7188, 0.0, 0.0], [1.3594, -4.5086, 0.0], [1.3594, -2.0494, 1.1593]], "atoms_A": [["Ir", 2.038, 1.031, 5.869]]}, "atoms_between_A": [["Ir", 0.679, 0.62, 3.56], ["Ir", 3.397, 3.082, 4.704], ["Ir", 2.038, 1.038, 5.879], ["Ir", 2.038, 3.501, 7.036], ["Ir", 0.679, 1.448, 8.2], ["Ru", 3.397, 3.906, 9.322], ["Ir", 2.038, 1.858, 10.511], ["Ir", 2.038, 4.317, 11.555], ["Ir", 3.398, 2.294, 12.849], ["Ir", 2.038, 4.317, 14.147], ["Ir", 2.038, 1.85, 15.193], ["Ir", 3.398, 3.901, 16.407], ["Ir", 0.679, 1.449, 17.547], ["Ir", 2.038, 3.494, 18.709], ["Ir", 2.038, 1.035, 19.866], ["Ir", 3.398, 3.084, 21.03], ["Ir", 0.679, 0.622, 22.18]], "upper_crystal": {"fills_the_heights_above_A": 22.769, "vectors_A": [[2.7188, 0.0, 0.0], [-1.3594, 4.5086, 0.0], [-1.3594, 2.0494, 1.1593]], "atoms_A": [["Ir", 2.038, 3.491, 18.711]]}}, "notes_on_the_results": {"doubts": ["In r²SCAN the guest hardly binds to this boundary, if at all, so it wouldn't gather there. Its site lies 3.5 Å from the plane, inside a grain."]}, "run_times": ["r²SCAN relaxation between two leads, in our DFT code, 2 runs (29 atoms): 38 to 98 s each on 16 vCPUs (AMD EPYC, Intel Xeon).", "r²SCAN relaxation of a bicrystal and its third vector, in our DFT code (154 atoms): 227 s on 32 vCPUs (AMD EPYC).", "r²SCAN relaxation of a bicrystal and its third vector, in our DFT code (154 atoms): 13 s on one H200.", "r²SCAN relaxation between two leads, in our DFT code, 2 runs (87 to 203 atoms): 405 to 713 s each on 32 vCPUs (AMD EPYC, AMD EPYC 9755).", "r²SCAN transmission in our DFT code (301 atoms): 503 s on one H100.", "PBEsol transmission in our DFT code (301 atoms): 406 s on one H100.", "LAK transmission in our DFT code (301 atoms): 524 s on one H100.", "transmission in our DFT code, with no result as it ran out of memory: 279 s on one H100.", "PBEsol+SOC transmission in our DFT code, in which at least one calculation stopped for want of memory: 747 s on 32 vCPUs (AMD EPYC).", "PBEsol+SOC transmission in our DFT code, 3 runs (43 to 301 atoms): 123 to 4,796 s each on one H100.", "r²SCAN transmission in our DFT code, 2 runs (43 atoms): 221 to 699 s each on 16 vCPUs (AMD EPYC).", "PBEsol transmission in our DFT code, 2 runs (43 atoms): 841 to 1,080 s each on 16 vCPUs (AMD EPYC 9755, Intel Xeon).", "LAK transmission in our DFT code, 2 runs (43 atoms): 226 to 1,179 s each on 16 vCPUs (AMD EPYC, Intel Xeon 6975P-C).", "PBEsol+SOC transmission in our DFT code (43 atoms): 1,243 s on 32 vCPUs (Intel Xeon).", "r²SCAN relaxation of a bicrystal and its third vector, in our DFT code, 4 runs (22 to 66 atoms): 23 to 113 s each on 16 vCPUs (AMD EPYC).", "r²SCAN transmission in our DFT code (129 atoms): 5,090 s on 32 vCPUs (Intel Xeon).", "PBEsol transmission in our DFT code (129 atoms): 1,261 s on 32 vCPUs (AMD EPYC).", "LAK transmission in our DFT code (129 atoms): 7,539 s on 32 vCPUs (Intel Xeon)."]}